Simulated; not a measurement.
{"formula": "AgBSe2", "space_group": "I-42d", "property": "point defect", "of": {"defect": "Be on B's site"}, "method": {"name": "r²SCAN supercell at one k-point, searched from several starting structures in PBEsol, corrected for its size, and set against HSE06's band edges", "program": "VASP 6.6.1, with our DFT code for the band edges and the permittivity, and pydefect 0.10.1 for the correction", "known_error": "Twenty-four acceptors' levels were 0.26 eV from measured ones on average, and mostly too deep; formation energies were 0.5 eV off for Schottky and Frenkel pairs, nearly all in halides, and a like calculation of neutral oxygen vacancies was 0.8 eV off."}, "notes": ["Charges from +1 to −1 were calculated, in a supercell of 48 atoms whose images lie 10.2 Å apart. There, at one mean-value k-point, away from Γ, VASP relaxed seven defect structures with PBEsol, and then, with r²SCAN, the best at each charge that the defect held. A relaxation stops, often at its first step in the second functional, once it is predicted to gain under 4 meV more in the first or 8 meV in the second, and that gain is counted. One that runs out of steps may have up to 50 meV left. The size correction (after Kumagai and Oba) uses a static permittivity of 9.3 to 10.8 by axis.", "The remaining notes are on the crystal's structure and ground state.", "r²SCAN puts Cu's and Ag's filled d levels too high, so such a compound's gap is typically 0.6 to 1.1 eV too narrow, and can close."], "caution": "Some of these results are doubtful; see the notes after them.", "values": {"host_band_gap_eV": 2.62, "stable_charges": [0, -1], "transition_levels": [{"charges": "0/-1", "above_valence_band_eV": 0.06, "below_conduction_band_eV": 2.56, "kind": "shallow acceptor"}], "formation_energy_with_fermi_level_at_valence_band_top_eV": {"0": 0.56, "-1": 0.62}, "formation_energy_with_fermi_level_in_mid_gap_eV": -0.69, "growth_for_these_energies": {"favours_the_defect": "most", "chemical_potentials_from_elements_at_0_K_eV": {"Be": -1.77, "B": -0.37}, "in_equilibrium_with": ["the phases into which the crystal would decompose, in its place", "solid BSe from our own calculations", "solid BeSe from the Materials Project"]}}, "structure": {"cell": {"a": 5.79, "c": 9.119}, "sites": [["Ag", "4a", 0, 0, 0], ["B", "4b", 0, 0, 0.5], ["Se", "8d", 0.3302, 0.25, 0.125]], "relaxed_in": "r²SCAN", "starting_structure": "a calculated one from the Alexandria database"}, "ground_state": {"method": "r²SCAN", "program": "our DFT code", "energy_above_hull_meV_per_atom": 54, "magnetic_order": "none"}, "notes_on_the_results": {"notes": ["Aligned by the mean electrostatic potential, HSE06's valence-band top lies 0.35 eV below r²SCAN's, and its conduction-band bottom 0.13 eV above r²SCAN's, whose gap is 2.13 eV with the supercell's settings. Unless it is said below, a deep level stays put while those edges move, so its depth changes by that edge's shift.", "The level (0/−1) is shallow: no deeper state of its hole was found by a search that began in PBEsol, and a hydrogen-like model with a calculated band mass of 0.43 free-electron masses binds it by roughly 0.056 eV.", "At a charge of −1, it has 4 Se at 2.21 Å, where B had 4 Se at 2.09 Å.", "These energies put the crystal 54 meV per atom above its competing phases of other formulas, so it is taken as level with them, which narrows the chemical potentials' range or fixes them.", "With the Fermi level less than 2.00 eV below the conduction-band bottom its energy is below zero, so it would form until it had pushed the Fermi level back. No growth is in equilibrium with so unstable a crystal. Its own atoms' chemical potentials are on average 0.05 eV higher than those that are used, and one element's may be many times that, which would shift the formation energies, but not the levels.", "Only the nearest neighbours are listed, so longer bonds may be left out. HSE06 often makes so wide a gap too narrow, by a few tenths of an eV or, in the widest, by over 2 eV, so levels may lie further from one edge or both than is given, and one just inside the true gap may be missed. The edges' error also passes into the formation energies of charged states, and of those with a shallow or localised carrier."]}, "run_times": {"this_property": ["Our DFT code, r²SCAN single point (8 atoms, 75 k-points): 8 s on 4 vCPUs (Intel Xeon Platinum 8488C).", "Our DFT code, HSE06 single point with band energies (8 atoms, 75 k-points, bands at 5 k-points): 72 s on 16 vCPUs (Intel Xeon).", "Our DFT code, r²SCAN single point with band energies (8 atoms, 5×5×5 k-mesh, bands at 4 k-points): 7 s on 4 vCPUs (Intel Xeon).", "Our DFT code, r²SCAN DFPT Γ-point phonons, permittivity and Born charges with their ground state (8 atoms, 5×5×5 k-mesh, further k-points of its own for the field's response): 32 s on 16 vCPUs (AMD EPYC).", "pydefect, finite-size charge corrections, 6 runs: 2 to 3 s each on 4 vCPUs (AMD EPYC), summing to 13 s.", "Its runs, timed or not, include those on the perfect crystal, and any on an element, but not those behind its hull of competing phases."]}}